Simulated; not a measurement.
{"formula": "ScInS2", "space_group": "R3m", "property": "second-order optical susceptibility", "method": {"name": "r²SCAN perturbation theory to third order, for the electrons at low frequency with the ions held", "program": "The DFT code, with our own scripts for the figures over directions", "known_error": "In our tests on CdTe, ZnGeP₂, GaAs and ZnO, whose gaps in r²SCAN are under 1.5 eV, the largest entries were 1.2, 1.2, 1.35 and 3.2 times those measured with infrared light (ZnO's by Zu et al., arXiv:2304.14532), and a smaller entry was far rougher."}, "notes": ["The response has local fields but no excitons, and keeps r²SCAN's own gap, which is about 0.5 eV on its k-mesh, though a mesh can miss the band edges.", "d is half of χ⁽²⁾, in Voigt's notation with x along a and z along c. Symmetry, and Kleinman's at low frequency, gives the entries that aren't listed, and all change sign in the inverted crystal.", "A powder's d is Kurtz and Perry's root mean square over orientations, which ignores phase matching. The largest d is a size, without its sign."], "caution": "The crystal's structure or ground state is in some doubt; see the notes after the results.", "structure": {"cell": {"a": 3.733, "c": 22.582}, "sites": [["Sc", "3a", 0, 0, 0], ["In", "3a", 0, 0, 0.1703], ["S", "3a", 0, 0, 0.396], ["S", "3a", 0, 0, 0.6016]], "relaxed_in": "r²SCAN", "starting_structure": "a calculated one from the Alexandria database"}, "values": {"powder_d_pm_per_V": 30.7, "largest_d_with_pump_and_harmonic_polarised_alike_pm_per_V": 64.8, "light_polarised_for_that_d": "along c", "d_pm_per_V": {"d33": -64.8, "d22": 22.8, "d31": 10.5}, "refractive_indices_for_light_polarised": {"across c": 3.126, "along c": 3.246}, "miller_ratio_pm_per_V": 0.042}, "ground_state": {"method": "r²SCAN", "program": "dft", "energy_above_hull_meV_per_atom": 57, "magnetic_order": "none"}, "notes_on_the_results": {"notes": ["Miller's ratio is the powder's d over the cube of the mean linear susceptibility. The run bounds its own numerical error at 0.26 pm/V in an entry of d.", "The remaining notes are on the crystal's structure and ground state.", "Another structure of this formula, one built by analogy with a form of TlScS₂, in space group P6_3/mmc, lies 15 meV per atom below the crystal.", "At its size, the gap in r²SCAN is typically 20 to 40% too narrow, by our tests, and can be under half the real one."]}, "run_times": {"this_property": ["r²SCAN DFPT Raman tensors and χ⁽²⁾ with their ground state (4 atoms, 6×6×6 k-mesh, 13×13×13 k-mesh for the density and further k-points of its own for the field's response): 86 s on 16 vCPUs (AMD EPYC)."]}}